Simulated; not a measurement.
{"formula": "Mg8Zn2In", "space_group": "Immm", "property": "relaxed structure and formation energy", "method": {"name": "r²SCAN", "program": "dft", "known_error": "On alloys and other crystals with few anions or none in our tests, it missed measured formation enthalpies by 0.05 eV per atom and volumes by 1.5% on average. Its competing phases and elements may have used any of our builds. Put on one zero, their energies agreed within 0.13 meV per atom in nine of ten, but about one magnetic run in fifty ended in another state."}, "notes": ["A learned potential took the relaxation's first steps, and DFT finished it. No distortion of lower symmetry was looked for, except any that an order of spins or orbitals brings, so the crystal may be unstable against one.", "The hull is built from a list of measured and predicted phases of these elements, in the same method. Most of those were relaxed by a learned potential and then loosely by DFT, which in a few left the potential's cell as it was.", "The states at the Fermi level are averaged over about 0.1 eV.", "A label such as Mg1 counts that element's sites, in the structure's order.", "The formation energy is relative to hcp Mg, hcp Zn and tetragonal In.", "Our list of phases has no other structure of this formula, so none was compared."], "structure": {"cell": {"a": 4.549, "b": 7.319, "c": 13.775}, "sites": [["Mg", "4g", 0, 0.2994, 0], ["Mg", "4i", 0, 0, 0.1569], ["Mg", "8l", 0, 0.2202, 0.3371], ["Zn", "4j", 0.5, 0, 0.3156], ["In", "2b", 0, 0.5, 0.5]], "relaxed_in": "r²SCAN", "before_relaxation": {"source": "a calculated one from the Alexandria database", "space_group": "Immm", "cell": {"a": 4.565, "b": 7.442, "c": 13.854}, "sites": [["Mg", "4g", 0, 0.3015, 0], ["Mg", "4i", 0, 0, 0.156], ["Mg", "8l", 0, 0.2172, 0.3381], ["Zn", "4j", 0.5, 0, 0.3134], ["In", "2b", 0, 0.5, 0.5]]}}, "values": {"formation_energy_eV_per_atom": -0.054, "energy_above_hull_meV_per_atom": 32, "cohesive_energy_eV_per_atom": 1.78, "band_gap_eV": 0.0, "states_at_fermi_level_per_eV_per_atom": 0.31, "unenhanced_sommerfeld_coefficient_mJ_per_K2_per_mol_of_atoms": 0.73, "density_g_per_cm3": 3.19, "volume_Å3_per_atom": 20.85, "magnetic_order": "none", "dimensions_of_bonding": 3, "is_polar": false, "nearest_neighbours_Å": {"Mg–Zn": 2.8, "Mg–Mg": 2.94, "Mg–In": 3.04}, "neighbours": {"Mg1": "2 Zn at 2.93 Å, 7 Mg (1 at 2.94, 2 at 3.08 and 4 at 3.20 Å) and 2 In at 3.16 Å", "Mg2": "8 Mg (2 at 2.96, 4 at 3.06 and 2 at 3.08 Å), 2 In at 3.14 Å and 2 Zn at 3.16 Å [cuboctahedron]", "Mg3": "3 Zn (2 at 2.80 and 1 at 2.94 Å), 8 Mg at 2.96 to 3.34 Å and 1 In at 3.04 Å", "Zn": "10 Mg at 2.80 to 3.16 Å", "In": "12 Mg (4 at 3.04, 4 at 3.14 and 4 at 3.16 Å) [cuboctahedron]"}, "lowest_mixture_of_other_formulas": [{"formula": "Mg3In", "space_group": "Pm-3m", "share_of_atoms": 0.364, "formation_energy_eV_per_atom": -0.111, "structure_is_from": "the Materials Project"}, {"formula": "Mg", "share_of_atoms": 0.364}, {"formula": "MgZn2", "space_group": "P6_3/mmc", "share_of_atoms": 0.273, "formation_energy_eV_per_atom": -0.165, "structure_is_from": "the Materials Project"}], "energy_above_that_mixture_meV_per_atom": 32}, "notes_on_the_results": {"notes": ["No moments survive from a start with parallel spins."]}, "run_times": {"relaxation_and_ground_state": ["The learned potential PET-MAD, first guess at the structure, which DFT may not use (11 atoms): 11 s on 4 vCPUs (Intel Xeon).", "r²SCAN single point, 3 runs (11 atoms): from 9 s (135 k-points, light settings) to 14 s (48 k-points, spin-polarised) on 4 vCPUs (AMD EPYC), summing to 36 s.", "r²SCAN single point (11 atoms, 432 k-points): 7 s on 16 vCPUs (AMD EPYC).", "r²SCAN relaxation, 2 runs (11 atoms): 11 s (192 k-points, 5 steps) and 13 s (432 k-points, 4 steps) on 16 vCPUs (AMD EPYC).", "r²SCAN single point with band energies (11 atoms, 192 k-points, bands at 175 k-points): 7 s on 16 vCPUs (AMD EPYC).", "Together these used 13 vCPU-minutes."]}}